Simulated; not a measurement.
{"film": "amorphous InGaZnO₄", "guest": "Cr", "charge": "+3", "method": "Plane-wave PAW DFT in our DFT code, at Γ, in fixed periodic cells with one added atom of the guest. Many starts were proposed by a learned potential, and r²SCAN found every structure here, with a cutoff of 330 eV, coarse grids and a held total spin. Energies are single points at those structures, with a free spin and the program's search for lower electronic states, in r²SCAN, r²SCAN+rVV10 and PBEsol at 570 eV, and in HSE06 and DD-PBE0 at 510 eV. (The cutoffs are smooth, and the program's warnings quote their upper ends, 10% higher.) Another method may prefer another site, spin or path than r²SCAN's. DD-PBE0 is PBE0 with 1/ε∞ of exact exchange, here 0.25. A full shell with a wide gap was tested for a magnetic state only in r²SCAN. There is no spin–orbit coupling, and no thermal or zero-point term. A cell's highest filled and lowest empty Kohn–Sham levels are given where they lie at the guest, shifted for its images, which can put them outside the gap.", "cells": "The film is modelled by 6 periodic cells, with no surface, which were chosen from 8 for a low energy and a wide gap. First the learned potential PET-MAD-S 1.6 quenched them from the melt at a median rate of about 60 K/ps, with springs to keep hot anions from pairing. r²SCAN, in an earlier build of our DFT code, then aged each by keeping whichever of over 100 local disturbances lowered it, and r²SCAN+rVV10 relaxed it to zero stress. This record uses 3 of them.", "check_against_measurements": "This film and charge haven't been checked. In the method's main check, which it missed, singly charged ions' barriers in SiO₂ and As₂Se₃ were about a quarter too low. Six looser comparisons were from 56% too low to 31% too high, and four disputed or doubtful measurements were missed by factors of 2 to 9.", "known_errors": "Cells' barriers scatter by a median 21% of their mean. A missed chain leaves a barrier too high, and a missed site too low. Searched twice as hard from another seed, 11 barriers under 2.8 eV moved by a mean of 7% (37% at worst). Higher ones are usually too high: 11 moved by a mean of 12% (39% at worst), mostly downwards. The RPA, at r²SCAN's structures, differed from 113 full shells' barriers by a mean of 4%, and VASP's r²SCAN from 14 barriers by 1%. In cells four times as large, 9 barriers at charge +1 moved by a mean of 1.4%, and 3 other saddles weren't found again. Real films have rarer and deeper traps, and other defects, than a few small cells do.", "film_alone": {"atoms_in_a_cell": {"Ga": 15, "In": 15, "O": 60, "Zn": 15}, "density_g_per_cm3": 6.12, "r²SCAN_permittivity_at_Γ_as_a_median_of_three_cells": {"static": 12.6, "optical": 3.97}, "gap_at_Γ_eV": {"r²SCAN": 1.51, "r²SCAN+rVV10": 1.47, "PBEsol": 0.96, "HSE06": 2.66, "DD-PBE0": 3.38}}, "definitions": "A cell's barrier is the highest top on the lowest chain of hops found that takes the guest from its lowest site to a site at least 10 Å away, and counts from the lowest site. The search, in r²SCAN, pulled the guest from the low sites in many directions, ran elastic bands between some of them, converged the saddles that mattered, and relaxed to both sides of each. The other methods were run only at the first site and r²SCAN's one or two highest tops, so they can miss their own highest. It's that atom's own barrier, with no field and no other defect. The charge is the whole cell's, and the barrier has no correction for its images. The film's strain energy is that of its atoms as they stand, with the guest taken away, over the untouched film. Its lasting change compares the last site with the first, each emptied and relaxed. Two of the film's atoms count as bonded up to 0.33 Å over their covalent radii's sum, unless both are Si, Ge, B or P and they share two or more N, O or C neighbours. A bond is listed as broken or made only if their distance also changes by over 0.5 Å, and a metal's contacts with metals, Si or Ge aren't listed.", "this_charge's_mean_energy_over_the_stablest_at_mid-gap_eV": {"r²SCAN": 0.0, "HSE06": 0.0}, "mean_barrier_eV": {"r²SCAN": 3.84, "r²SCAN+rVV10": 3.87, "PBEsol": 3.89, "HSE06": 3.88, "DD-PBE0": 3.88}, "methods_spread_percent_of_r²SCAN's": 1, "methods_agree_on_the_cells'_order": false, "rates": {"about": "log₁₀ of the rate a second of such a move, from each method's mean barrier, with an assumed prefactor of 10¹³ a second, no field, and the film and the charge unchanged. An error of 0.2 eV is 1.5 powers of ten at 400 °C.", "100 °C": {"r²SCAN": -38.9, "r²SCAN+rVV10": -39.3, "PBEsol": -39.5, "HSE06": -39.4, "DD-PBE0": -39.4, "r²SCAN's_slowest_and_fastest_cells": [-42.0, -33.8]}, "400 °C": {"r²SCAN": -15.7, "r²SCAN+rVV10": -16.0, "PBEsol": -16.1, "HSE06": -16.0, "DD-PBE0": -16.0, "r²SCAN's_slowest_and_fastest_cells": [-17.5, -12.9]}}, "by_cell": {"cell 1": {"search": "17 paths that a learned potential proposed, 614 pulls and 31 bands met 355 sites and 88 converged saddles, in 27,642 force calls, of which the last 4,895 gained little or nothing. It had gone on from a lower site that was found after it first ended.", "barrier_eV": {"r²SCAN": 3.46, "r²SCAN+rVV10": 3.48, "PBEsol": 3.35, "HSE06": 3.46, "DD-PBE0": 3.46}, "r²SCAN": {"lowest_site": {"film's_bonds_changed": {"broken": {"Ga–O": 2, "Zn–O": 5}, "made": {"Ga–O": 3, "Zn–O": 3}}, "neighbours_Å": "O 1.97, O 1.99, O 1.99, O 2.02, O 2.03, O 2.36", "guest's_Bader_charge_e": 1.89, "cell's_moment_μB": 3.0, "guest's_Hirshfeld_moment_μB": 2.76, "highest_filled_level": {"over_the_film's_valence_edge_eV": -0.09, "share_on_the_guest": 0.64}, "film's_strain_energy_eV": 5.81, "atoms_within_3.6_Å_of_the_guest_xyz": "O -1.08 1.45 0.79; O -1.27 0.17 -1.52; O 0.79 -1.38 -1.19; O 1.53 1.10 -0.72; O -1.26 -1.47 0.60; O 1.21 0.40 1.98; Ga -0.40 -1.14 -2.84; In -2.90 -1.13 -0.79; Ga -1.38 1.82 -2.29; In -0.32 -3.21 -0.43; Zn 3.24 0.38 -0.06; Zn 1.14 3.03 -0.48; In -0.09 2.23 2.44; Ga 0.54 -0.75 3.32; Ga -2.76 2.10 0.47; O -1.56 -2.43 -2.04; O 0.50 0.44 -3.48; O 3.24 -1.50 0.33"}, "highest_top": {"distance_from_the_lowest_site_Å": 8.6, "film's_bonds_changed_since_then": {"broken": {"Ga–O": 5, "Zn–O": 5}, "made": {"Ga–O": 2, "In–O": 1, "Zn–O": 5}}, "neighbours_Å": "O 1.87, O 1.95, O 1.97, O 1.98", "guest's_Bader_charge_e": 1.82, "cell's_moment_μB": 3.0, "guest's_Hirshfeld_moment_μB": 2.72, "highest_filled_level": {"over_the_film's_valence_edge_eV": -0.07, "share_on_the_guest": 0.54}, "film's_strain_energy_eV": 6.62, "atoms_within_3.6_Å_of_the_guest_xyz": "O 0.41 1.60 -0.87; O -1.63 -0.71 -0.78; O 1.40 -1.38 -0.10; O -0.62 -1.07 1.54; Ga -1.68 -2.14 0.46; O -0.90 2.09 1.63; Zn 2.22 -0.70 -1.74; Ga -1.20 2.52 -0.98; Zn 1.02 -1.46 2.52; O 0.74 -0.67 -2.93; In -1.42 0.50 2.89; O 2.96 0.68 1.86; Zn 1.14 -3.31 -0.72; O -3.15 0.43 1.63; O 0.62 0.16 3.53"}, "hops": [{"top_eV": 3.38, "neighbours_at_the_top_Å": "O 1.92, O 1.97, O 1.98, O 1.98, O 2.12, O 2.20", "next_site_eV": 1.63, "neighbours_there_Å": "O 1.95, O 1.95, O 2.00, O 2.02, O 2.03, O 2.08", "guest_moves_Å": 4.0, "film's_largest_move_Å": 3.3, "lesser_sites_passed": 7}, {"top_eV": 2.8, "neighbours_at_the_top_Å": "O 1.87, O 1.92, O 2.03, O 2.23, O 2.43, O 2.57, O 2.60", "next_site_eV": 1.41, "neighbours_there_Å": "O 1.88, O 1.89, O 2.00, O 2.02, O 2.02", "guest_moves_Å": 1.9, "film's_largest_move_Å": 1.7, "lesser_sites_passed": 3}, {"top_eV": 3.24, "neighbours_at_the_top_Å": "O 1.83, O 1.84, O 1.86, O 1.99", "next_site_eV": 1.84, "neighbours_there_Å": "O 1.86, O 1.95, O 1.98, O 1.99, O 2.14, O 2.29, Ga 2.48", "guest_moves_Å": 1.5, "film's_largest_move_Å": 2.0, "lesser_sites_passed": 3}, {"top_eV": 2.84, "neighbours_at_the_top_Å": "O 1.79, O 1.83, O 1.98, O 2.01", "next_site_eV": 1.43, "neighbours_there_Å": "O 1.92, O 1.92, O 1.96, O 2.02, O 2.02", "guest_moves_Å": 2.2, "film's_largest_move_Å": 0.9}, {"top_eV": 3.46, "neighbours_at_the_top_Å": "O 1.87, O 1.95, O 1.97, O 1.98", "next_site_eV": 1.88, "neighbours_there_Å": "O 1.83, O 1.88, O 1.96, O 2.03", "guest_moves_Å": 2.8, "film's_largest_move_Å": 3.6, "lesser_sites_passed": 5}, {"top_eV": 3.08, "neighbours_at_the_top_Å": "O 1.75, O 1.83, O 1.85", "next_site_eV": 1.03, "neighbours_there_Å": "O 1.95, O 1.96, O 1.99, O 2.01, O 2.02, O 2.39", "guest_moves_Å": 2.3, "film's_largest_move_Å": 3.1}], "film's_bonds_changed_at_the_end": {"broken": {"Ga–O": 3, "Zn–O": 3}, "made": {"Ga–O": 2, "Zn–O": 4}}, "lasting_change_in_the_film_eV": -0.71}}, "cell 2": {"search": "13 paths that a learned potential proposed, 857 pulls and 20 bands met 536 sites and 101 converged saddles, in 45,664 force calls, of which the last 4,153 gained little or nothing. It had gone on from a lower site that was found after it first ended.", "barrier_eV": {"r²SCAN+rVV10": 4.05, "PBEsol": 4.73, "HSE06": 3.3, "DD-PBE0": 3.26}, "r²SCAN": {"lowest_site": {"film's_bonds_changed": {"broken": {"Ga–O": 5, "In–O": 9, "Zn–O": 22}, "made": {"Ga–O": 6, "In–O": 12, "Zn–O": 20}}, "neighbours_Å": "O 1.76, O 1.78, O 1.87, O 1.88, O 2.18", "guest's_Bader_charge_e": 2.01, "cell's_moment_μB": 1.0, "guest's_Hirshfeld_moment_μB": 1.85, "film's_strain_energy_eV": 6.34, "atoms_within_3.6_Å_of_the_guest_xyz": "O 0.86 -1.36 0.71; O -1.28 -0.01 -1.23; O 0.87 1.63 0.30; O -1.06 0.07 1.55; O 1.26 0.14 -1.78; Ga 2.41 1.32 -0.79; In -0.64 -1.93 2.19; Zn -1.76 1.83 1.74; O -0.08 -2.61 -1.63; In -0.43 0.92 -3.01; Ga 1.36 -1.70 -2.33; Zn -0.32 3.34 -0.53; O -2.01 2.86 0.16; Zn 2.63 -2.35 0.60"}, "highest_top": {"distance_from_the_lowest_site_Å": 9.6, "film's_bonds_changed_since_then": {"broken": {"Ga–O": 3, "In–O": 2, "Zn–O": 15}, "made": {"Ga–O": 1, "In–O": 1, "Zn–O": 16}}, "neighbours_Å": "O 1.88, O 1.95, O 1.95, O 2.01, O 2.39, Zn 2.48", "guest's_Bader_charge_e": 1.77, "cell's_moment_μB": 3.0, "guest's_Hirshfeld_moment_μB": 2.7, "highest_filled_level": {"over_the_film's_valence_edge_eV": -0.45, "share_on_the_guest": 0.49}, "film's_strain_energy_eV": 5.37, "atoms_within_3.6_Å_of_the_guest_xyz": "O -0.82 1.07 -1.31; O 1.77 0.42 -0.68; O 0.66 0.26 1.81; O -1.74 -0.02 0.99; O -0.35 -1.79 -1.54; Zn 0.89 -0.43 -2.27; Ga -2.20 1.42 -0.12; Zn 2.47 -0.32 1.09; Ga -0.21 -1.27 2.55; O 2.07 -2.11 0.58; O -0.97 -2.57 1.47; Zn -2.64 -1.72 0.47; Zn -0.07 -3.27 -0.20; O -1.87 2.94 0.77"}, "hops": [{"top_eV": 3.14, "neighbours_at_the_top_Å": "O 1.88, O 1.94, O 1.97, O 1.98, O 2.13", "next_site_eV": 1.44, "neighbours_there_Å": "O 1.91, O 1.92, O 1.93, O 2.03, O 2.08", "guest_moves_Å": 2.8, "film's_largest_move_Å": 4.7, "lesser_sites_passed": 4}, {"top_eV": 2.32, "neighbours_at_the_top_Å": "O 1.70, O 1.80, O 1.85, O 1.89, O 2.60", "next_site_eV": 0.81, "neighbours_there_Å": "O 1.96, O 1.96, O 1.97, O 2.02, O 2.07", "guest_moves_Å": 1.1, "film's_largest_move_Å": 1.5, "lesser_sites_passed": 5}, {"top_eV": 3.82, "neighbours_at_the_top_Å": "O 1.83, O 1.89, O 1.90, O 1.93", "next_site_eV": 1.88, "neighbours_there_Å": "O 1.95, O 1.95, O 1.98, O 2.04, O 2.10, O 2.20", "guest_moves_Å": 3.3, "film's_largest_move_Å": 3.8, "lesser_sites_passed": 11}, {"top_eV": 2.92, "neighbours_at_the_top_Å": "O 1.84, O 1.90, O 1.92, O 1.92, O 2.64", "next_site_eV": 0.44, "neighbours_there_Å": "O 1.98, O 2.01, O 2.01, O 2.03, O 2.03, O 2.23", "guest_moves_Å": 2.8, "film's_largest_move_Å": 2.4, "lesser_sites_passed": 3}, {"neighbours_at_the_top_Å": "O 1.88, O 1.95, O 1.95, O 2.01, O 2.39, Zn 2.48", "next_site_eV": 2.27, "neighbours_there_Å": "O 1.88, O 1.94, O 2.03, O 2.06, O 2.12, O 2.33", "guest_moves_Å": 2.5, "film's_largest_move_Å": 1.4, "lesser_sites_passed": 2}, {"top_eV": 3.56, "top_is": "the highest point of a pull or a band, as no saddle converged", "neighbours_at_the_top_Å": "O 1.90, O 2.02, O 2.02, O 2.19, O 2.24, O 2.26", "next_site_eV": 3.17, "neighbours_there_Å": "O 1.91, O 1.92, O 2.03, O 2.14, O 2.15, O 2.52", "guest_moves_Å": 0.3, "film's_largest_move_Å": 1.4}], "film's_bonds_changed_at_the_end": {"broken": {"Ga–O": 5, "In–O": 4, "Zn–O": 17}, "made": {"Ga–O": 1, "In–O": 3, "Zn–O": 19}}, "lasting_change_in_the_film_eV": -0.57}}, "cell 3": {"search": "15 paths that a learned potential proposed, 656 pulls and 32 bands met 463 sites and 94 converged saddles, in 35,902 force calls, of which the last 5,188 gained little or nothing. It had gone on from a lower site that was found after it first ended.", "barrier_eV": {"PBEsol": 3.6, "HSE06": 4.87, "DD-PBE0": 4.93}, "r²SCAN": {"lowest_site": {"film's_bonds_changed": {"broken": {"Ga–O": 6, "In–O": 5, "Zn–O": 5}, "made": {"Ga–O": 2, "In–O": 4, "Zn–O": 6}}, "neighbours_Å": "O 1.95, O 1.99, O 2.00, O 2.00, O 2.01, O 2.37", "guest's_Bader_charge_e": 1.84, "cell's_moment_μB": 3.0, "guest's_Hirshfeld_moment_μB": 2.74, "highest_filled_level": {"over_the_film's_valence_edge_eV": -0.42, "share_on_the_guest": 0.66}, "film's_strain_energy_eV": 4.94, "atoms_within_3.6_Å_of_the_guest_xyz": "O -1.00 1.39 0.94; O -0.33 -1.38 1.39; O 1.53 0.54 1.16; O -1.52 -0.75 -1.05; O 0.26 1.30 -1.52; O 0.89 -1.84 -1.20; Zn -1.17 2.37 -0.71; In -0.88 -2.77 -0.22; Zn 0.66 2.27 1.71; In -0.70 -0.33 -3.00; In 1.38 -1.25 2.55; Ga 3.24 -0.01 0.66; Zn -2.08 -1.27 2.38"}, "highest_top": {"distance_from_the_lowest_site_Å": 1.5, "film's_bonds_changed_since_then": {"broken": {"Ga–O": 1, "In–O": 4, "Zn–O": 4}, "made": {"Ga–O": 4, "Zn–O": 4}}, "neighbours_Å": "O 1.82, O 1.82, O 1.94, O 2.43", "guest's_Bader_charge_e": 1.74, "cell's_moment_μB": 3.0, "guest's_Hirshfeld_moment_μB": 2.82, "highest_filled_level": {"over_the_film's_valence_edge_eV": -0.14, "share_on_the_guest": 0.61}, "film's_strain_energy_eV": 7.27, "atoms_within_3.6_Å_of_the_guest_xyz": "O 1.00 -0.59 1.40; O -0.63 0.91 -1.45; O -1.76 0.16 0.80; O 2.25 -0.07 -0.93; Zn -2.52 0.45 -0.93; Zn -1.42 1.80 1.69; Ga 2.50 -1.41 0.52; O -1.14 -2.52 1.14; In 0.97 0.68 -2.77; O -0.09 2.97 0.93; O -0.06 -2.96 -1.67; In 0.31 -2.24 2.54; O -2.79 -1.55 -1.41; O -0.02 -1.00 -3.45"}, "hops": [{"neighbours_at_the_top_Å": "O 1.82, O 1.82, O 1.94, O 2.43", "next_site_eV": 1.91, "neighbours_there_Å": "O 1.98, O 2.02, O 2.04, O 2.06, O 2.07, O 2.08", "guest_moves_Å": 3.4, "film's_largest_move_Å": 2.4, "lesser_sites_passed": 6}, {"top_eV": 4.04, "neighbours_at_the_top_Å": "O 1.74, O 1.76, O 1.77, O 1.93, O 2.53", "next_site_eV": 2.9, "neighbours_there_Å": "O 1.83, O 1.87, O 1.89, O 2.13, O 2.53, Zn 2.67", "guest_moves_Å": 3.7, "film's_largest_move_Å": 1.4, "lesser_sites_passed": 8}, {"top_eV": 3.72, "neighbours_at_the_top_Å": "O 1.80, O 1.83, O 1.92, O 2.38, O 2.47", "next_site_eV": 1.05, "neighbours_there_Å": "O 1.95, O 1.95, O 2.01, O 2.01, O 2.06, O 2.17, Zn 2.53", "guest_moves_Å": 1.9, "film's_largest_move_Å": 1.3, "lesser_sites_passed": 1}, {"top_eV": 3.05, "neighbours_at_the_top_Å": "O 1.85, O 1.87, O 1.89, O 2.00, O 2.57", "next_site_eV": 1.25, "neighbours_there_Å": "O 1.93, O 1.93, O 2.00, O 2.04, O 2.11, O 2.18", "guest_moves_Å": 2.2, "film's_largest_move_Å": 1.9}, {"top_eV": 3.38, "neighbours_at_the_top_Å": "O 1.84, O 1.91, O 1.91, O 1.99", "next_site_eV": 2.16, "neighbours_there_Å": "O 1.87, O 1.90, O 1.95, O 2.04, O 2.09", "guest_moves_Å": 1.9, "film's_largest_move_Å": 1.8, "lesser_sites_passed": 3}, {"top_eV": 2.98, "neighbours_at_the_top_Å": "O 1.89, O 1.90, O 1.92, O 1.93", "next_site_eV": 1.07, "neighbours_there_Å": "O 1.90, O 1.94, O 2.00, O 2.02, O 2.08, O 2.12", "guest_moves_Å": 1.9, "film's_largest_move_Å": 1.4}], "film's_bonds_changed_at_the_end": {"broken": {"Ga–O": 3, "In–O": 4, "Zn–O": 8}, "made": {"Ga–O": 5, "In–O": 6, "Zn–O": 6}}, "lasting_change_in_the_film_eV": -0.12}}}, "doubts": ["Some of these results are doubtful; see the notes after them."], "notes_on_the_results": {"doubts": ["At the lowest site in cell 2, in r²SCAN, r²SCAN+rVV10, PBEsol, HSE06 and DD-PBE0, an electron lies in the film, away from the guest.", "At the lowest site in cell 2, the state in r²SCAN, r²SCAN+rVV10, PBEsol, HSE06 and DD-PBE0 has a moment of about 1 μB, but the structure was found with 3.", "At the lowest site in cell 2, the program questions the state or energy in PBEsol (changed_orbitals).", "At the lowest site in cell 2, the program questions the state or energy in HSE06 and DD-PBE0 (gap_may_close).", "In the single step over the highest top in cell 2, one of the film's atoms moves 1.4 Å, and the guest only 0.4 Å. That may be what frees the guest, or a lower chain may avoid it."]}, "run_times": ["further relaxations at one charge, in r²SCAN at the searches' cutoff, in our DFT code, 3 runs (106 atoms): 143 to 171 s each on one H100.", "a stretch of the search for hops, in r²SCAN at the searches' cutoff, in our DFT code, 17 runs (106 atoms): 682 to 4,212 s each on one H100.", "searches for saddles and their ends with a learned potential, and not DFT, 12 runs (106 atoms): 270 to 759 s each on one shared H100.", "saddles from proposed paths, in r²SCAN at the searches' cutoff, in our DFT code, 6 runs (106 atoms): 174 to 702 s each on one H100.", "bands that could complete a lower chain, in r²SCAN at the searches' cutoff, in our DFT code, 7 runs (106 atoms): 32 to 143 s each on one H100.", "relaxations of the film with the guest taken out, in r²SCAN at the searches' cutoff, in our DFT code, 6 runs (105 atoms): 253 to 502 s each on 4 vCPUs (AMD EPYC 9755).", "single points in r²SCAN, with the search for lower states, in our DFT code, 15 runs (105 to 106 atoms): 111 to 987 s each on 8 vCPUs (AMD EPYC 9755).", "single points in r²SCAN, then r²SCAN+rVV10, then PBEsol, with the search for lower states, in our DFT code, 9 runs (106 atoms): 209 to 474 s each on 8 vCPUs (AMD EPYC 9755).", "single points in HSE06, then DD-PBE0, with the search for lower states, in our DFT code, 9 runs (106 atoms): 28 to 45 s each on one H100."]}